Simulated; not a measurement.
{"formula": "BiRhSbO6", "space_group": "P-31c", "property": "Mössbauer parameters", "of": {"nucleus": "121Sb"}, "method": {"name": "r²SCAN", "program": "dft", "known_error": "In our tests its isomer shifts missed 16 measured ones by 0.5 mm/s on average, and its quadrupole couplings missed 83 measured ones of various elements, three of them Sb's, by 10% in the median."}, "notes": ["The parameters are for atoms at rest. Velocities are for the γ ray of 37.13 keV. The coupling is eQVzz, for the ground level's tabulated quadrupole moment Q of −543 mb (Stone, IAEA, INDC(NDS)-0833, 2021).", "The hyperfine field rests on the calculated magnetic order, leaves out its orbital and dipolar parts, and isn't given as a value. At Sb in Pd₂MnSb it was 15% too large (Phys. Rev. C 13, OSTI 7362589).", "The isomer shift is against InSb, from the density at the nucleus by a straight line that is fitted to the measured shifts of 16 sites. In our tests that line put InSb itself at +0.47 mm/s, and not at zero. How well it ranks similar crystals hasn't been tested.", "Spin–orbit coupling is left out, which can move the gradients at and beside Bi and Sb. In our tests it moved some heavy elements' by next to nothing, and Bi's in Bi₂Se₃ by over half.", "The gradients are those of the magnetic state, whose order, uneven filling of the orbitals or slight distortion can give a site a gradient or an asymmetry that the structure's symmetry forbids.", "The remaining notes are on the crystal's structure and ground state.", "Without a U, r²SCAN can turn an insulating oxide or halide with moments into a metal.", "The magnetic orders were compared without spin–orbit coupling, which is strong on Rh, and can change which is lowest.", "r²SCAN can give a metal moments that are too large, or that the real one lacks, and can choose the wrong order."], "values": {"sites": {"Sb": {"isomer_shift_mm_per_s": 6.74, "quadrupole_coupling_mm_per_s": -2.14, "Vzz_1e21_V_per_m2": 4.89, "asymmetry": 0, "Vzz_axis": "along c", "contact_hyperfine_field_T": null}}}, "structure": {"cell": {"a": 5.246, "c": 9.858}, "sites": [["Bi", "2b", 0, 0, 0], ["Rh", "2c", "1/3", "2/3", 0.25], ["Sb", "2d", "2/3", "1/3", 0.25], ["O", "12i", 0.0007, 0.366, 0.1395]], "relaxed_in": "r²SCAN", "starting_structure": "a calculated one from the Alexandria database"}, "ground_state": {"method": "r²SCAN", "program": "dft", "energy_above_hull_meV_per_atom": 70, "magnetic_order": "ferromagnetic"}, "notes_on_the_results": {"notes": ["At Sb the calculation gives a contact hyperfine field of −6.1 T, counted as positive along the crystal's net spin moment.", "By Löwdin's projections, Sb's valence shell holds 1.05 s and 1.77 p electrons, of which the p orbital along the axis of Vzz holds 0.57 electrons, and the two across it 0.60 each on average. These counts move charge from anions to cations, so they compare only between sites with like neighbours, and to about 0.03 electron. In our tests an imbalance of under 0.2 electron followed the gradient poorly. In a few test crystals an s electron was worth about −19 mm/s of shift, and a p electron +1."]}, "run_times": {"this_property": ["r²SCAN single point with electric field gradients, 2 runs (18 atoms, spin-polarised): 32 s (500 k-points) and 52 s (1,008 k-points) on 16 vCPUs (AMD EPYC).", "r²SCAN single point (18 atoms, 600 k-points, spin-polarised): 54 s on 16 vCPUs (AMD EPYC).", "Together these used 37 vCPU-minutes."]}}